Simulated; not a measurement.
{"formula": "Cs2HgF6", "space_group": "P6_3mc", "property": "relaxed structure and formation energy", "method": {"name": "r²SCAN", "program": "our DFT code", "known_error": "On oxides and halides in our tests, it missed measured formation enthalpies by 0.07 eV per atom and volumes by 1% on average. Its competing phases and elements may have used any of our builds. Put on one zero, their energies agreed within 0.13 meV per atom in nine of ten, but about one magnetic run in fifty ended in another state."}, "notes": ["A learned potential took the relaxation's first steps, and DFT finished it. No distortion of lower symmetry was looked for, except any that an order of spins or orbitals brings, so the crystal may be unstable against one.", "The values with spin–orbit coupling rest on a further run, with no atom moved and the spins started along c. All the others leave it out. In our tests on six compounds, our DFT code and VASP differed by 0.01 eV per atom on average in the coupling's effect on the formation energy.", "The hull is built from a list of measured and predicted phases of these elements, in the same method. Most of those were relaxed by a learned potential and then loosely by DFT, which in a few left the potential's cell as it was.", "A label such as Cs1 counts that element's sites, in the structure's order.", "The formation energy is relative to bcc Cs, solid Hg and F₂ molecules.", "Its gap is called direct or indirect in the zone of the magnetic cell, which is twice as large as the crystal's primitive cell and folds its bands.", "The gap of a halide in r²SCAN is typically 25 to 35% too narrow, by our tests.", "r²SCAN can choose the wrong magnetic order, or give one to a crystal that really has none."], "caution": "Some of these results are doubtful; see the notes after them.", "values": {"formation_energy_eV_per_atom": -2.024, "energy_above_hull_meV_per_atom": 0, "cohesive_energy_eV_per_atom": 2.81, "band_gap_eV": 1.28, "gap_is_direct": false, "least_direct_gap_eV": 1.3, "density_g_per_cm3": 5.29, "volume_Å3_per_atom": 20.25, "magnetic_order": "antiferromagnetic", "kind_of_order_is_decided_in_this_method": true, "net_moment_μB_per_formula_unit": 0.0, "formation_energy_with_spin_orbit_eV_per_atom": -2.037, "band_gap_with_spin_orbit_eV": 1.22, "dimensions_of_bonding": 3, "is_polar": true, "nearest_neighbours_Å": {"Hg–F": 2.08, "Cs–F": 3.11}, "neighbours": {"Cs1": "12 F (3 at 3.11, 6 at 3.23 and 3 at 3.31 Å) [CsF₁₂ cuboctahedron]", "Cs2": "12 F (3 at 3.13, 3 at 3.20 and 6 at 3.21 Å) [CsF₁₂ anticuboctahedron]", "Hg": "6 F at 2.08 Å [HgF₆ octahedron, angles 88 to 95°]", "F1": "1 Hg at 2.08 Å and 4 Cs (1 at 3.11, 2 at 3.21 and 1 at 3.31 Å)", "F2": "1 Hg at 2.08 Å and 4 Cs (1 at 3.13, 1 at 3.20 and 2 at 3.23 Å)"}, "shortest_distances_of_other_pairs_Å": {"Cs–Hg": 3.88}, "lowest_mixture_of_other_formulas": [{"formula": "Cs2HgF5", "space_group": "Pnma", "share_of_atoms": 0.593, "formation_energy_eV_per_atom": -2.209, "structure_is_by_analogy": true}, {"formula": "CsHgF5", "space_group": "Immm", "share_of_atoms": 0.259, "formation_energy_eV_per_atom": -1.676, "structure_is_from": "Alexandria"}, {"formula": "CsF3", "space_group": "R-3m", "share_of_atoms": 0.148, "formation_energy_eV_per_atom": -1.58, "structure_is_from": "our own calculations"}], "energy_above_that_mixture_meV_per_atom": -46}, "structure": {"cell": {"a": 6.415, "c": 10.229}, "sites": [["Cs", "2a", 0, 0, 0], ["Cs", "2b", "1/3", "2/3", 0.2304], ["Hg", "2b", "1/3", "2/3", 0.8448], ["F", "6c", 0.174, 0.826, 0.7378], ["F", "6c", 0.4848, 0.5152, 0.9643]], "relaxed_in": "r²SCAN", "before_relaxation": {"source": "a guess, made by putting other elements into another crystal's structure, and relaxing or resizing it with learned potentials", "space_group": "P6_3mc", "cell": {"a": 6.38, "c": 10.294}, "sites": [["Cs", "2a", 0, 0, 0], ["Cs", "2b", "1/3", "2/3", 0.2304], ["Hg", "2b", "1/3", "2/3", 0.8454], ["F", "6c", 0.1726, 0.8274, 0.7396], ["F", "6c", 0.4854, 0.5146, 0.9642]]}}, "notes_on_the_results": {"notes": ["Learned potentials relaxed some other structures of this formula and put them higher, and DFT didn't calculate them, so one may still be lower. The nearest is in space group Fm-3m, and is estimated to lie about 15 meV per atom higher.", "The relaxed crystal is itself among the listed phases, one built by analogy with a form of K₂MnF₆."]}, "run_times": {"relaxation_and_ground_state": ["The learned potential PET-MAD, first guess at the structure, which DFT may not use (18 atoms): 11 s on 4 vCPUs (AMD EPYC).", "Our DFT code, r²SCAN single point, 6 runs: from 13 s (18 atoms, 18 k-points, light settings) to 36 s (18 atoms, 48 k-points, spin-polarised) on 4 vCPUs (Intel Xeon), summing to 2.1 min.", "Our DFT code, r²SCAN single point, 5 runs (spin-polarised): from 13 s (36 atoms, 16 k-points, light settings) to 92 s (36 atoms, 72 k-points) on 16 vCPUs, summing to 2.6 min.", "Our DFT code, r²SCAN relaxation (18 atoms, 48 k-points, spin-polarised, 5 steps): 17 s on 16 vCPUs (Intel Xeon).", "Our DFT code, r²SCAN single point with band energies, 3 runs (36 atoms, spin-polarised): from 19 s (12 k-points, bands at 13 k-points) to 4.6 min (72 k-points, bands at 48 k-points) on 16 vCPUs, summing to 6.3 min.", "Our DFT code, r²SCAN+SOC single point with band energies (36 atoms, 12 k-points, bands at 13 k-points): 66 s on 16 vCPUs (Intel Xeon).", "Together these used 2.9 vCPU-hours."]}}